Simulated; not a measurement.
{"formula": "AgSnAsSe3", "space_group": "P2_1/m", "property": "effective masses", "method": {"name": "r²SCAN+rVV10 without spin–orbit coupling or phonons, as the bare bands' conductivity masses, averaged over each edge's carriers at 300 K", "program": "The DFT code and BoltzTraP2 26.3.1", "known_error": "In our tests against HSE06 with spin–orbit coupling, r²SCAN's mean masses were 8% off for the electrons of 12 semiconductors and 13% off for the holes of nine, which were mostly too light."}, "notes": ["The layers lie in the bc plane.", "A carrier's mass is the harmonic mean over directions.", "The distance to the next band is the least at one k-point, among the states within 0.1 eV of the edge.", "Coordinates of k are in the reciprocal axes of the conventional cell.", "The remaining notes are on the crystal's structure and ground state.", "r²SCAN+rVV10 puts Cu's and Ag's filled d levels too high, so such a compound's gap is typically 0.6 to 1.1 eV too narrow, and can close."], "values": {"electron_mass_mₑ": 0.32, "electron_masses_by_direction_mₑ": {"along b": 0.16, "at 9° from c": 0.57, "at 9° from the normal to the bc plane": 0.9}, "electron_mass_within_layers_mₑ": 0.25, "electron_density_of_states_mass_mₑ": 0.82, "effective_density_of_conduction_states_at_300_K_per_cm3": 1.9e+19, "conduction_bottom_at": "near k = (0.16, 0, 0.43)", "distance_to_the_next_conduction_band_eV": 0.35, "hole_mass_mₑ": 0.51, "hole_masses_by_direction_mₑ": {"at 20° from a": 0.37, "along b": 0.41, "at 15° from [101]": 1.3}, "hole_mass_within_layers_mₑ": 0.53, "hole_density_of_states_mass_mₑ": 1.4, "effective_density_of_valence_states_at_300_K_per_cm3": 4.1e+19, "valence_top_at": "near k = (0.17, 0.03, −0.17)", "distance_to_the_next_valence_band_eV": 0.23}, "structure": {"cell": {"a": 8.227, "b": 3.892, "c": 9.232, "beta": 102.38}, "sites": [["Ag", "2e", 0.0818, 0.25, 0.0995], ["Sn", "2e", 0.219, 0.25, 0.7776], ["As", "2e", 0.6863, 0.25, 0.6064], ["Se", "2e", 0.1069, 0.25, 0.3872], ["Se", "2e", 0.5654, 0.25, 0.3422], ["Se", "2e", 0.7253, 0.25, -0.007]], "relaxed_in": "r²SCAN+rVV10", "starting_structure": "a calculated one from the Alexandria database"}, "ground_state": {"method": "r²SCAN+rVV10", "program": "dft", "energy_above_hull_meV_per_atom": 97, "magnetic_order": "none"}, "run_times": {"this_property": ["r²SCAN+rVV10 single point with band energies, 6 runs (12 atoms, 80 k-points): from 13 s (bands at 56 k-points) to 25 s (bands at 320 k-points) on 16 vCPUs (AMD EPYC), summing to 2.0 min.", "r²SCAN+rVV10 single point with band energies (12 atoms, 80 k-points, bands at 2 k-points): 19 s on 4 vCPUs (AMD EPYC).", "BoltzTraP2, band interpolation and Boltzmann transport (12 atoms, 5 bands, 738 irreducible k-points): 33 s on 4 vCPUs (AMD EPYC).", "Together these used 35 vCPU-minutes."]}}